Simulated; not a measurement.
{"formula": "Na2SrHfS4", "space_group": "P2/m", "property": "relaxed structure and formation energy", "method": {"name": "r²SCAN", "program": "dft", "known_error": "On compounds other than oxides and halides in our tests, it missed measured formation enthalpies by 0.06 eV per atom and volumes by 1.6% on average. Its competing phases and elements may have used any of our builds. Put on one zero, their energies agreed within 0.13 meV per atom in nine of ten, but about one magnetic run in fifty ended in another state."}, "notes": ["A learned potential took the relaxation's first steps, and DFT finished it. No distortion of lower symmetry was looked for, except any that an order of spins or orbitals brings, so the crystal may be unstable against one.", "The values with spin–orbit coupling rest on a further run, with no atom moved. All the others leave it out.", "The hull is built from a list of measured and predicted phases of these elements, in the same method. Most of those were relaxed by a learned potential and then loosely by DFT, which in a few left the potential's cell as it was.", "In our tests the cohesive energies of 22 transition metals missed by 0.4 eV per atom on average, and a compound carries its elements' errors in proportion.", "A label such as Na1 counts that element's sites, in the structure's order.", "Our list of phases has no other structure of this formula, so none was compared.", "The gap in r²SCAN is typically 20 to 30% too narrow, by our tests."], "values": {"formation_energy_eV_per_atom": -1.83, "energy_above_hull_meV_per_atom": 76, "cohesive_energy_eV_per_atom": 4.6, "band_gap_eV": 1.66, "gap_is_direct": true, "least_direct_gap_eV": 1.66, "density_g_per_cm3": 4.02, "volume_Å3_per_atom": 22.73, "magnetic_order": "none", "formation_energy_with_spin_orbit_eV_per_atom": -1.829, "band_gap_with_spin_orbit_eV": 1.66, "least_direct_gap_with_spin_orbit_eV": 1.66, "dimensions_of_bonding": 3, "is_polar": false, "nearest_neighbours_Å": {"Hf–S": 2.53, "Na–S": 2.8, "Sr–S": 2.88}, "neighbours": {"Na1": "6 S (4 at 3.02 and 2 at 3.17 Å) [NaS₆ octahedron, angles 81 to 99°]", "Na2": "6 S (4 at 2.80 and 2 at 2.82 Å) [NaS₆ octahedron, angles 80 to 100°]", "Sr": "6 S (4 at 2.88 and 2 at 2.91 Å) [SrS₆ octahedron, angles 79 to 101°]", "Hf": "6 S (2 at 2.53 and 4 at 2.64 Å) [HfS₆ octahedron, angles 84 to 96°]", "S1": "1 Hf at 2.53 Å, 3 Na (2 at 2.80 and 1 at 3.17 Å) and 2 Sr at 2.88 Å", "S2": "2 Hf at 2.64 Å, 3 Na (1 at 2.82 and 2 at 3.02 Å) and 1 Sr at 2.91 Å"}, "shortest_distances_of_other_pairs_Å": {"Na–Na": 3.92, "Sr–Sr": 3.92, "Hf–Hf": 3.92, "Na–Sr": 4.0, "Na–Hf": 4.0}, "lowest_mixture_of_other_formulas": [{"formula": "Na2HfS3", "space_group": "C2/m", "share_of_atoms": 0.75, "formation_energy_eV_per_atom": -1.72, "structure_is_by_analogy": true}, {"formula": "SrS", "space_group": "Fm-3m", "share_of_atoms": 0.25, "formation_energy_eV_per_atom": -2.464, "structure_is_from": "the Materials Project"}], "energy_above_that_mixture_meV_per_atom": 76}, "structure": {"cell": {"a": 6.97, "b": 3.917, "c": 7.045, "beta": 108.99}, "sites": [["Na", "1a", 0, 0, 0], ["Na", "1f", 0, 0.5, 0.5], ["Sr", "1e", 0.5, 0.5, 0], ["Hf", "1g", 0.5, 0, 0.5], ["S", "2m", 0.2716, 0, 0.7155], ["S", "2n", 0.2792, 0.5, 0.2864]], "relaxed_in": "r²SCAN", "before_relaxation": {"source": "a calculated one from the Alexandria database", "space_group": "P2/m", "cell": {"a": 7.042, "b": 3.929, "c": 7.07, "beta": 108.92}, "sites": [["Na", "1a", 0, 0, 0], ["Na", "1f", 0, 0.5, 0.5], ["Sr", "1e", 0.5, 0.5, 0], ["Hf", "1g", 0.5, 0, 0.5], ["S", "2m", 0.2735, 0, 0.7156], ["S", "2n", 0.2813, 0.5, 0.2874]]}}, "notes_on_the_results": {"notes": ["Through its 6 S, Na1 shares edges with 6 Na, 4 Sr and 2 Hf, and corners with 6 Hf. Through its 6 S, Na2 shares edges with 6 Na, 2 Sr and 4 Hf, and corners with 6 Sr. Through its 6 S, Sr shares edges with 6 Na, 2 Sr and 4 Hf, and corners with 6 Na. Through its 6 S, Hf shares edges with 6 Na, 4 Sr and 2 Hf, and corners with 6 Na.", "The formation energy is relative to bcc Na, fcc Sr (ferromagnetic in r²SCAN, unlike the real metal; the moments lower that metal by about 8 meV per Sr atom), hcp Hf and orthorhombic S₈.", "No moments survive from a start with parallel spins.", "The band gap is direct, at Γ."]}, "run_times": {"relaxation_and_ground_state": ["The learned potential PET-MAD, first guess at the structure, which DFT may not use (8 atoms): 13 s on 4 vCPUs (AMD EPYC).", "r²SCAN single point, 3 runs (8 atoms): from 5 s (32 k-points) to 22 s (240 k-points) on 4 vCPUs (Intel Xeon), summing to 44 s.", "r²SCAN relaxation (8 atoms, 54 k-points, 4 steps): 13 s on 4 vCPUs (Intel Xeon).", "r²SCAN single point with band energies, 2 runs (8 atoms, 54 k-points): 9 s (bands at 5 k-points) and 21 s (bands at 127 k-points) on 4 vCPUs (Intel Xeon).", "r²SCAN+SOC single point with band energies (8 atoms, 32 k-points, bands at 12 k-points): 19 s on 4 vCPUs (Intel Xeon).", "Together these used 7.9 vCPU-minutes."]}}